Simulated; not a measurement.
{"formula": "Li3EuMnN3", "space_group": "R-3", "property": "Bader charges", "method": {"name": "r²SCAN, with Bader's analysis of the density", "program": "our DFT code", "known_error": "In our tests on over 100 crystals, our DFT code's and VASP's mean charges of an element differed by 0.01 e in the median, and by about 0.3 e at most, in perchlorates, where our DFT code's match a calculation with all the electrons."}, "notes": ["A Bader charge is not an oxidation state: in a salt it's usually smaller, and in an alloy it also counts how the atoms share the space.", "Our own script averages the atoms' charges, and gives any maximum of the density on a bond between two like atoms of a non-metal or metalloid to those atoms.", "The remaining notes are on the crystal's structure and ground state.", "r²SCAN can make the volume of a compound of divalent Eu 5% too small.", "A non-collinear magnetic order, of which none was calculated, may be lower.", "r²SCAN puts europium's filled 4f states too high, so the real gap may be much wider than r²SCAN's.", "r²SCAN can choose the wrong magnetic order, or give one to a crystal that really has none."], "caution": "The crystal's structure or ground state is in some doubt; see the notes after the results.", "values": {"mean_charges_e": {"Li": 0.86, "Eu": 1.51, "Mn": 1.15, "N": -1.75}, "mean_basin_volumes_Å3": {"Li": 3.1, "Eu": 17.5, "Mn": 10.5, "N": 17.5}}, "structure": {"cell": {"a": 5.762, "c": 18.718}, "sites": [["Li", "18f", 0.0261, 0.3924, 0.3693], ["Eu", "6c", 0, 0, 0.1611], ["Mn", "6c", 0, 0, 0.4356], ["N", "18f", 0.0058, 0.3012, 0.5883]], "relaxed_in": "r²SCAN", "starting_structure": "a calculated one from the Open Quantum Materials Database"}, "ground_state": {"method": "r²SCAN", "program": "our DFT code", "energy_above_hull_meV_per_atom": 0, "magnetic_order": "ferrimagnetic"}, "notes_on_the_results": {"notes": ["The remaining notes are on the crystal's structure and ground state.", "In its magnetic order, a distortion shifts atoms by up to 0.03 Å, which is averaged out in the structure that is given."]}, "run_times": {"this_property": ["Our DFT code, r²SCAN single point with Bader charges (16 atoms, 242 k-points, spin-polarised): 80 s on 16 vCPUs (Intel Xeon)."]}}